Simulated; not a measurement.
{"material": "amorphous Al₇₉Si₁₆Ti₅ oxide", "family": "silicate glasses and oxynitrides", "design": {"base": "Al", "second": "Si", "second_percent": 16, "third": "Ti", "third_percent": 5, "fourth": null, "fourth_percent": 0, "nitrogen": 0}, "nominal_atomic_percent": {"Al": 30.33, "O": 61.61, "Si": 6.14, "Ti": 1.92}, "method": "One cell of this glass, which learned potentials quenched from the melt and DFT then relaxed. One cell's values scatter about the glass's. Springs kept the hot anions from pairing. So fast a quench leaves more disorder than a real glass has, and the composition may really crystallise or unmix. VASP then calculated the cells in r²SCAN+rVV10 at one k-point, without spin. A cell counts as relaxed if no force is over 0.15 eV/Å. A learned potential proposes how the ions follow a strain or a field, and directions in which it slides are pinned. That can leave one cell's modulus a fifth too high. The moduli are Voigt's averages, an upper bound. Neighbours are counted within 1.32 times the cation's usual distance to its three nearest anions, and their means are over the cations. The mean bond length averages each kind of bond's median. The formation energy is from the elements' crystals and molecules, whose runs had their own cutoff and k-meshes, with no correction. The electrons' responses are plain r²SCAN's. The spectrum is of independent electrons on a finer mesh, with the empty bands raised by HSE06's shift. Tauc's line is fitted where α is 30,000 to 200,000 per cm, and no gap is given where it ends well below the cells' lowest transitions. The index is at 633 nm, from ε∞ in a finite field, with that spectrum's dispersion.", "check_against_measurements": {"summary": "Against measurements on dense films and bulk glasses of oxides and oxynitrides, this method's mean error, and its root-mean-square error in a change, were: density 1% low and 5% (45 cases); Young's modulus 18% low and 21% (29 cases); index 1% high and 3% (34 cases); dielectric constant κ 3% low and 37% (76 cases); Tauc gap 13% low and 23% (31 cases, and 1 with no value). Over amorphous materials of all sorts, they were 1% high and 2% for 50 bond lengths, and 1% high and 13% for 53 coordination numbers. No formation energy or thermal conductivity was compared.", "properties": {"density": {"bar": "met", "least_change_taken_as_resolved": "12%"}, "Young's modulus": {"bar": "missed, with an error in a change of 21% (23% among films), against a bar of 11% and 64% for predicting no change", "least_change_taken_as_resolved": "26%"}, "refractive index": {"bar": "missed, with an error in a change of 4.1% among films, against a bar of 3.5% and 19% for predicting no change", "least_change_taken_as_resolved": "7%"}, "dielectric constant κ": {"bar": "missed, with an error in a change of 37% (45% among films), against a bar of 15% and 90% for predicting no change", "least_change_taken_as_resolved": "45%"}, "Tauc gap": {"bar": "missed, with an error in a change of 23%, against a bar of 9% and 39% for predicting no change", "least_change_taken_as_resolved": "26%"}, "mean bond length": {"bar": "missed, with an error in a change of 2.7% among films, against a bar of 2% and 22% for predicting no change", "least_change_taken_as_resolved": "4%"}, "mean coordination number": {"bar": "missed, with an error in a change of 13% (15% among films), against a bar of 10% and 69% for predicting no change", "least_change_taken_as_resolved": "17%"}}}, "atoms_in_the_cell": {"Al": 30, "O": 61, "Si": 6, "Ti": 2}, "density_g_per_cm3": 3.046, "youngs_modulus_gpa": 145.951, "mean_coordination": 4.605, "mean_bond_length_angstrom": 1.796, "formation_energy_ev_per_atom": -3.17, "static_dielectric_constant": 7.837, "refractive_index": 1.682, "tauc_gap_ev": 4.024, "bulk_modulus_gpa": 97.207, "shear_modulus_gpa": 58.392, "electronic_dielectric_constant": 2.78, "hse06_gap_between_levels_at_gamma_ev": 3.611, "failures": [], "structure_from_the_learned_potential": {"cubic_cell_side_angstrom": 10.386, "positions_angstrom": {"Al": [[1.654, 8.88, 9.528], [3.321, 0.908, 0.784], [3.803, 0.225, 3.768], [0.032, 8.737, 3.822], [9.702, 3.85, 8.898], [6.916, 0.954, 4.298], [5.303, 2.471, 9.801], [0.913, 4.848, 6.368], [5.231, 8.386, 4.109], [7.035, 7.777, 10.163], [9.737, 6.761, 8.746], [9.334, 9.628, 8.521], [3.319, 9.493, 6.442], [8.948, 6.155, 5.327], [2.22, 2.903, 2.697], [8.969, 6.546, 2.149], [0.256, 1.121, 0.23], [4.472, 5.262, 2.615], [3.947, 3.671, 5.243], [6.845, 5.02, 0.221], [8.689, 1.48, 6.455], [9.767, 1.347, 3.366], [7.987, 2.227, 9.245], [4.539, 9.659, 8.851], [9.811, 4.291, 3.357], [0.708, 7.549, 6.557], [2.732, 3.296, 10.172], [3.742, 6.578, 6.516], [6.688, 0.116, 10.205], [0.95, 0.16, 5.91]], "O": [[4.262, 8.085, 5.712], [3.044, 1.275, 2.567], [8.525, 5.776, 3.615], [7.251, 9.236, 0.995], [5.65, 6.503, 10.309], [8.74, 1.912, 4.755], [6.037, 4.506, 1.861], [9.929, 7.681, 5.173], [1.627, 8.944, 6.165], [5.447, 4.285, 9.542], [5.224, 6.406, 3.81], [4.701, 0.069, 7.246], [9.727, 2.412, 9.911], [8.748, 2.753, 7.642], [10.156, 0.757, 1.799], [0.592, 2.852, 3.381], [0.042, 5.423, 9.697], [8.442, 3.434, 2.562], [4.692, 5.189, 5.862], [6.061, 2.102, 8.222], [8.082, 0.108, 3.263], [2.353, 3.631, 6.027], [1.459, 1.328, 7.11], [3.246, 6.281, 1.873], [0.834, 3.813, 7.851], [3.546, 3.946, 3.515], [0.084, 5.57, 2.068], [1.524, 7.445, 0.297], [0.211, 0.02, 4.316], [1.842, 3.89, 1.25], [9.643, 10.379, 6.88], [0.508, 8.012, 8.282], [1.993, 6.282, 6.364], [3.027, 5.133, 9.877], [3.965, 8.955, 2.946], [1.919, 1.663, 10.381], [4.772, 2.311, 5.838], [2.849, 0.324, 5.196], [4.095, 2.652, 0.677], [9.844, 6.054, 7.092], [10.184, 4.782, 5.045], [8.056, 0.363, 9.062], [5.445, 10.24, 4.361], [2.75, 9.55, 0.578], [9.229, 8.293, 2.501], [3.013, 9.038, 8.327], [6.818, 8.208, 3.392], [3.233, 2.865, 8.48], [6.825, 1.895, 0.208], [7.222, 6.295, 5.84], [6.208, 2.05, 3.125], [8.485, 7.966, 9.037], [7.905, 6.463, 0.771], [6.976, 0.943, 6.143], [1.441, 8.118, 3.059], [6.454, 4.167, 4.373], [8.026, 4.199, 9.576], [4.338, 6.515, 8.109], [4.773, 0.547, 10.062], [6.037, 8.964, 9.297], [0.277, 10.017, 9.642]], "Si": [[4.523, 5.64, 9.409], [7.784, 9.114, 2.538], [2.048, 2.743, 7.417], [5.584, 1.403, 6.862], [6.087, 5.599, 4.986], [6.877, 3.477, 2.927]], "Ti": [[1.374, 5.643, 0.689], [2.687, 8.094, 1.873]]}}, "structure_relaxed_by_dft": {"cubic_cell_side_angstrom": 10.377, "positions_angstrom": {"Al": [[1.645, 8.875, 9.519], [3.32, 0.911, 0.788], [3.812, 0.229, 3.765], [0.034, 8.724, 3.82], [9.691, 3.855, 8.885], [6.917, 0.954, 4.301], [5.3, 2.475, 9.803], [0.911, 4.838, 6.368], [5.23, 8.372, 4.105], [7.027, 7.777, 10.151], [9.723, 6.754, 8.741], [9.325, 9.622, 8.509], [3.318, 9.487, 6.437], [8.937, 6.14, 5.332], [2.215, 2.9, 2.692], [8.96, 6.533, 2.151], [0.249, 1.128, 0.228], [4.466, 5.259, 2.608], [3.938, 3.664, 5.233], [6.841, 5.021, 0.216], [8.684, 1.48, 6.445], [9.765, 1.333, 3.363], [7.978, 2.234, 9.231], [4.53, 9.652, 8.85], [9.796, 4.277, 3.361], [0.705, 7.541, 6.553], [2.723, 3.298, 10.16], [3.732, 6.573, 6.501], [6.687, 0.124, 10.196], [0.954, 0.16, 5.907]], "O": [[4.258, 8.077, 5.7], [3.044, 1.276, 2.567], [8.515, 5.77, 3.618], [7.248, 9.23, 0.996], [5.645, 6.505, 10.298], [8.731, 1.915, 4.744], [6.023, 4.504, 1.851], [9.918, 7.668, 5.17], [1.628, 8.934, 6.16], [5.44, 4.285, 9.534], [5.22, 6.399, 3.805], [4.692, 0.074, 7.246], [9.714, 2.422, 9.906], [8.749, 2.753, 7.628], [10.144, 0.744, 1.794], [0.587, 2.84, 3.375], [0.038, 5.42, 9.69], [8.431, 3.441, 2.534], [4.678, 5.179, 5.853], [6.063, 2.101, 8.226], [8.084, 0.101, 3.272], [2.344, 3.62, 6.015], [1.466, 1.316, 7.111], [3.253, 6.283, 1.858], [0.84, 3.805, 7.854], [3.539, 3.944, 3.505], [0.088, 5.561, 2.079], [1.515, 7.448, 0.298], [0.215, 0.015, 4.314], [1.832, 3.89, 1.248], [9.635, 10.371, 6.871], [0.503, 8.004, 8.276], [1.987, 6.271, 6.363], [3.016, 5.131, 9.871], [3.974, 8.957, 2.932], [1.913, 1.668, 0.002], [4.772, 2.315, 5.836], [2.849, 0.323, 5.188], [4.087, 2.659, 0.681], [9.835, 6.039, 7.091], [10.174, 4.762, 5.045], [8.055, 0.37, 9.059], [5.451, 10.227, 4.365], [2.752, 9.546, 0.573], [9.229, 8.275, 2.496], [3.004, 9.035, 8.321], [6.814, 8.192, 3.384], [3.244, 2.868, 8.472], [6.824, 1.905, 0.215], [7.216, 6.271, 5.852], [6.2, 2.037, 3.116], [8.478, 7.969, 9.031], [7.9, 6.458, 0.769], [6.976, 0.94, 6.143], [1.45, 8.102, 3.067], [6.444, 4.153, 4.36], [8.012, 4.207, 9.548], [4.327, 6.51, 8.096], [4.771, 0.555, 10.06], [6.03, 8.964, 9.291], [0.276, 10.019, 9.63]], "Si": [[4.515, 5.638, 9.398], [7.786, 9.103, 2.536], [2.054, 2.737, 7.412], [5.582, 1.403, 6.861], [6.08, 5.584, 4.986], [6.866, 3.467, 2.908]], "Ti": [[1.364, 5.643, 0.696], [2.689, 8.092, 1.868]]}}, "run_times": ["melt and quench on the learned potential PET-MAD-S 1.6 (with VASP's single points, to correct its pressure), 6 runs (99 atoms): 2,745 to 4,813 s each on 4 vCPUs (Intel Xeon).", "r²SCAN+rVV10 relaxation in VASP, 6 runs (99 atoms): 193 to 397 s each on 16 vCPUs (AMD EPYC, Intel Xeon).", "r²SCAN response to a field in VASP, 4 runs (99 atoms): 474 to 1,323 s each on 16 vCPUs (AMD EPYC, Intel Xeon).", "r²SCAN+rVV10 force constants in VASP, 4 runs (99 atoms): 587 to 740 s each on 16 vCPUs (AMD EPYC, Intel Xeon).", "r²SCAN+rVV10 elastic constants in VASP, 6 runs (99 atoms): 577 to 1,701 s each on 16 vCPUs (AMD EPYC, Intel Xeon).", "HSE06 levels in VASP, 4 runs (99 atoms): 93 to 198 s each on 16 vCPUs (AMD EPYC, Intel Xeon).", "r²SCAN optical spectrum in VASP, 4 runs (99 atoms): 260 to 344 s each on 16 vCPUs (Intel Xeon)."]}